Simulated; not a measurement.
{"formula": "C3HClS3", "space_group": "P2_1/c", "property": "effective masses", "method": {"name": "r²SCAN+rVV10 without spin–orbit coupling or phonons, as the bare bands' conductivity masses, averaged over each edge's carriers at 300 K", "program": "The DFT code and BoltzTraP2 26.3.1"}, "notes": ["A carrier's mass is the harmonic mean over directions.", "The distance to the next band is the least at one k-point, among the states within 0.1 eV of the edge.", "Coordinates of k are in the reciprocal axes of the conventional cell.", "The remaining notes are on the crystal's structure and ground state.", "In a crystal of molecules, the gap in r²SCAN+rVV10 was typically 35 to 45% narrower than by G₀W₀ in our tests."], "caution": "Some of these results are doubtful; see the notes after them.", "structure": {"cell": {"a": 3.94, "b": 10.646, "c": 13.51, "beta": 96.09}, "sites": [["C", "4e", 0.1101, 0.1516, 0.3932], ["C", "4e", 0.1176, 0.2046, 0.4838], ["C", "4e", 0.2068, 0.6353, 0.6353], ["H", "4e", 0.2196, 0.0617, 0.3771], ["S", "4e", 0.0768, 0.6499, 0.509], ["S", "4e", 0.0904, 0.7372, 0.2038], ["S", "4e", 0.415, 0.5115, 0.6844], ["Cl", "4e", 0.3035, 0.1385, 0.5921]], "relaxed_in": "r²SCAN+rVV10", "starting_structure": "a measured one from the Crystallography Open Database"}, "values": {"electron_mass_mₑ": 2.9, "electron_masses_by_direction_mₑ": {"along b": 2.0, "at 33° from the normal to the bc plane": 3.4, "at 18° from [10−1]": 4.3}, "electron_density_of_states_mass_mₑ": 2.7, "effective_density_of_conduction_states_at_300_K_per_cm3": 1.1e+20, "conduction_bottom_at": "zone-boundary point k = (0.5, 0, 0)", "distance_to_the_next_conduction_band_eV": 0.0, "hole_mass_mₑ": 4.7, "hole_masses_by_direction_mₑ": {"along b": 2.8, "at 15° from [10−1]": 5.0, "at 31° from the normal to the bc plane": 12}, "hole_density_of_states_mass_mₑ": 6.1, "effective_density_of_valence_states_at_300_K_per_cm3": 3.8e+20, "valence_top_at": "near k = (0.35, 0, −0.34)", "distance_to_the_next_valence_band_eV": 0.0}, "ground_state": {"method": "r²SCAN+rVV10", "program": "dft", "energy_above_hull_meV_per_atom": 301, "magnetic_order": "none"}, "notes_on_the_results": {"notes": ["The remaining notes are on the crystal's structure and ground state.", "Its volume ends 6% smaller than in the measured structure from which it began. The calculation leaves out thermal and zero-point expansion."], "on_the_method": {"known_error": "We have no test on crystals of molecules or on bands as narrow as its holes', whose masses depend strongly on the functional, and whose real carriers often hop as small polarons."}}, "run_times": {"this_property": ["r²SCAN+rVV10 single point with band energies, 6 runs (32 atoms, 20 k-points): from 5 s (bands at 1 k-point) to 48 s (bands at 320 k-points) on 16 vCPUs, summing to 2.2 min.", "BoltzTraP2, band interpolation and Boltzmann transport (32 atoms, 10 bands, 438 irreducible k-points): 6 s on 4 vCPUs (AMD EPYC).", "Together these used 36 vCPU-minutes."]}}